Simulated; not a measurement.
{"formula": "SmIr2Si2", "space_group": "I4/mmm", "property": "optical response and colour of a metal", "method": {"name": "r²SCAN", "program": "our DFT code", "known_error": "In our tests on 21 metals, its reflectance near 633 nm missed the measured one by 4 percentage points in the median, but by 19 to 28 in copper, TiN and AuAl₂, and in an earlier test by 38 in VN."}, "notes": ["The spectrum is that of independent particles, without local fields or spin–orbit coupling. The free electrons' damping isn't calculated, but taken as 0.1 eV. The transitions between bands are smeared by 0.1 eV, and their lifetimes, which would smooth peaks and dips, are left out.", "A reflectance is a flat surface's at normal incidence, and the colour is that of its mirror reflection in daylight. They and ε are means over polarisations. The film is free-standing and has that mean ε, and the sunlight is AM1.5G. The sphere is far smaller than the wavelength, and a value for a range is a mean over photon energy.", "The 4f electrons of Sm are held in the core, so every transition from or to them is missing.", "The lowest plasmon is taken as the first energy at which ε₁ rises through zero with an ε₂ under 2, or under 5 if that zero is sharp. The strongest peak of energy loss can lie far higher. Over 8 eV ε₁ often grazes zero, so the plasmon can be many eV wide, and another zero could have counted. Its energy hasn't been tested against measurement.", "The remaining notes are on the crystal's structure and ground state.", "Sm is calculated as trivalent, with its 4f electrons held in the core, so their moment and levels are left out. Its PAW file is pslibrary's, regenerated with an added f projector that was set by agreement with VASP.", "The ground state's values with spin–orbit coupling are our DFT code's without it, plus the changes that VASP finds in r²SCAN, since our DFT code can't add it with our PAW files that hold 4f electrons in the core."], "caution": "The crystal's structure or ground state is in some doubt; see the notes after the results.", "values": {"unscreened_plasma_energy_of_free_electrons_eV": 4.44, "least_unscreened_plasma_energy_over_polarisations_eV": 3.81, "polarisation_of_plasmon_and_onset": "along c", "lowest_plasmon_eV": 17.23, "interband_onset_eV": null, "reflectance_percent": {"450 nm": 44, "550 nm": 44, "633 nm": 49, "650 nm": 50}, "permittivity_at_633_nm": {"ε1": 3.9, "ε2": 15}, "interband_ε2": {"0.5 eV": 23, "0.75 eV": 25, "1 eV": 26, "1.25 eV": 25, "1.5 eV": 17, "2 eV": 15, "3 eV": 10, "5 eV": 9.4}, "colour_CIELAB": {"L*": 73, "a*": 4, "b*": 2, "C*": 5}, "sunlight_absorbed_by_an_opaque_piece_percent": 47, "daylight_through_a_10_nm_film_percent": 33, "width_of_hyperbolic_range_eV": 0.0, "absorption_of_a_small_sphere_in_water_um2_per_um3": {"400 to 700 nm": 18, "700 to 1350 nm": 5.4}, "mean_interband_ε2_from_800_to_2500_nm": 24}, "structure": {"cell": {"a": 4.084, "c": 10.049}, "sites": [["Sm", "2a", 0, 0, 0], ["Ir", "4d", 0, 0.5, 0.25], ["Si", "4e", 0, 0, 0.3759]], "relaxed_in": "r²SCAN", "starting_structure": "a calculated one from the Materials Project"}, "ground_state": {"method": "r²SCAN", "program": "our DFT code", "energy_above_hull_meV_per_atom": 0, "magnetic_order_without_4f_moments": "none"}, "notes_on_the_results": {"notes": ["The free electrons' plasma energy is 4.44 eV (3.8 across c and 5.5 along c). The plasmon is given for light polarised along c, where the crystal conducts best. That polarisation's ε₁ first rises through zero at 2.56 eV, but with an ε₂ of 7.0 that is too damped to count as a plasmon. The lowest zero that is sharp, or has little loss, is the plasmon at 17.23 eV.", "Up to 8 eV, the mean ε₂ of the transitions between bands has a local peak of 28 at 1.1 eV. For light polarised along c, the ε₂ of the transitions between bands is already over 1 at 0.3 eV, the lowest energy that is looked at, so no onset is given. A clear window, in which it stays under 1 just above the plasmon, is looked for only where the plasmon lies under 5 eV.", "At 633 nm, by axis, ε is 8.3 + 18i across c and −4.7 + 8.6i along c. Depending on the polarisation, it reflects 47% across c and 54% along c, a contrast of 8 points by the unrounded values.", "The absorption of a small sphere of it in water has no strong, clear peak between 0.5 and 5 eV, but rises to 38 μm² per μm³ by 5 eV. The sphere's plasmon needs ε₁ near −3.5 and a small ε₂.", "From 0.78 eV to 2.55 eV, ε₁ is negative for one polarisation and positive for another, and that is the widest of several such stretches. But to count as hyperbolic it has to be larger in size than ε₂ in both, and no such range is 0.05 eV wide. Within that stretch it comes nearest at 1.88 eV, where ε is 8.5 + 17i across c and −6.0 + 8.3i along c.", "The remaining notes are on the crystal's structure and ground state.", "Learned potentials relaxed some other structures of this formula and put them higher, and DFT didn't calculate them, so one may still be lower."]}, "run_times": {"this_property": ["Our DFT code, r²SCAN single point with independent-particle optics (5 atoms, 864 k-points, 41 empty bands): 3.5 min on 4 vCPUs (AMD EPYC)."]}}